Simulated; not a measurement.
{"formula": "Ca2Sn3Bi3", "space_group": "P-62m", "property": "plasma frequency and Fermi velocity", "method": {"name": "r²SCAN+rVV10", "program": "The DFT code and BoltzTraP2 26.3.1", "known_error": "In our tests on 28 metals, its plasma frequencies missed the measured ones by 13% in the median and were mostly too high, most of all in the magnets Fe and FeSn, at 1.7 and 2.6 times the measured."}, "notes": ["BoltzTraP2 interpolated the bands from 480 irreducible k-points. The sums over the Fermi surface are at 300 K, without spin–orbit coupling. The plasma frequency is Drude's, unscreened. All electrons are taken to have one mean free path λ, which isn't calculated. Correlations that make electrons heavier are left out."], "structure": {"cell": {"a": 8.093, "c": 4.22}, "sites": [["Ca", "2c", "1/3", "2/3", 0], ["Sn", "3f", 0.2165, 0, 0], ["Bi", "3g", 0.6506, 0, 0.5]], "relaxed_in": "r²SCAN+rVV10", "starting_structure": "a calculated one from the Alexandria database"}, "values": {"plasma_frequency_eV": 3.09, "rms_fermi_velocity_1e5_m_per_s": 5.55, "resistivity_times_mean_free_path_1e-16_ohm_m2": 30.6, "lowest_plasma_frequency_eV": 2.66, "highest_plasma_frequency_eV": 3.82, "resistivity_times_mean_free_path_along_best_axis_1e-16_ohm_m2": 20.8, "resistivity_times_mean_free_path_along_worst_axis_1e-16_ohm_m2": 40.0}, "ground_state": {"method": "r²SCAN+rVV10", "program": "dft", "energy_above_hull_meV_per_atom": 103, "magnetic_order": "none"}, "notes_on_the_results": {"notes": ["The plasma frequency is 2.66 eV in the ab plane and 3.82 along c, with a root mean square of 3.09. On their own k-mesh, these sums have 0.36 states per eV and atom at the Fermi level.", "The resistivity times λ is 40.0 × 10⁻¹⁶ Ω m² in the ab plane and 20.8 along c, with a harmonic mean of 30.6.", "The remaining notes are on the crystal's structure and ground state.", "Spin–orbit coupling takes the ground state's density of states at the Fermi level from 0.34 to 0.42 per eV per atom."]}, "run_times": {"this_property": ["r²SCAN+rVV10 single point with band energies (8 atoms, 250 k-points, bands at 42 k-points): 44 s on 4 vCPUs (Intel Xeon).", "r²SCAN+rVV10 single point with band energies, 6 runs (8 atoms, 250 k-points): from 13 s (bands at 228 k-points) to 27 s (bands at 320 k-points) on 16 vCPUs, summing to 2.0 min.", "BoltzTraP2, band interpolation and Boltzmann transport, 4 runs (8 atoms): from 3 s (7 bands, 42 irreducible k-points) to 7 s (6 bands, 480 irreducible k-points) on 4 vCPUs (AMD EPYC), summing to 17 s.", "Together these used 36 vCPU-minutes."]}}